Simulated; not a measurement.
{"formula": "Cu2MoO5", "space_group": "C2/m", "property": "band gap and magnetic moments under pressure", "method": {"name": "r²SCAN, from cells of slightly less and more volume with the shape and atoms relaxed, at 0 K", "program": "dft", "known_error": "In our tests of r²SCAN on nine mostly stiff crystals without moments, the gap's dE/d ln V was on average 1.0 eV from the measured one and its dE/dP 7 meV per GPa, though a soft crystal's error per GPa can be many times that, and those tests say nothing of a magnet's slopes."}, "notes": ["The remaining notes are on the crystal's structure and ground state.", "r²SCAN can choose the wrong magnetic order, or give one to a crystal that really has none."], "caution": "Some of these results are doubtful; see the notes after them.", "values": {"gap_slope_with_pressure_meV_per_GPa": null, "gap_slope_with_log_volume_eV": null, "least_direct_gap_slope_with_log_volume_eV": 0.44, "log_moment_slope_with_log_volume": -0.04, "hydrostatic_bulk_modulus_GPa": 50.9}, "structure": {"cell": {"a": 9.503, "b": 6.498, "c": 8.078, "beta": 121.24}, "sites": [["Cu", "4e", 0.25, 0.25, 0], ["Cu", "4i", 0.0578, 0, 0.1991], ["Mo", "4i", 0.4088, 0, 0.69], ["O", "4i", 0.1549, 0, 0.0345], ["O", "4i", 0.2585, 0, 0.4408], ["O", "4i", 0.3184, 0, 0.8298], ["O", "8j", 0.036, 0.2748, 0.7525]], "relaxed_in": "r²SCAN", "starting_structure": "a calculated one from the Open Quantum Materials Database"}, "ground_state": {"method": "r²SCAN", "program": "dft", "energy_above_hull_meV_per_atom": 31, "band_gap_eV": 1.0, "magnetic_order": "antiferromagnetic", "kind_of_order_is_decided_in_this_method": false}, "notes_on_the_results": {"notes": ["With 2% less and more volume (steps of 0.02 in ln V), and the shape and atoms relaxed, in the same magnetic order, the pressure changes by +1.06 and −0.97 GPa, which is a bulk modulus of 50.9 GPa. Each 1% of volume changes a by 0.28%, b by 0.39% and c by 0.64%, and the angles too.", "The r²SCAN gap changes by −4 meV when squeezed and by −5 meV when stretched. Those make no single slope, as the bottom of the conduction bands moves to another k-point when squeezed. The squeezed side alone gives a dE/d ln V of 0.20 eV and the stretched side −0.24, and neither counts as a result.", "The least direct gap changes by −10 meV when squeezed and by +8 meV when stretched, so its dE/d ln V is 0.44 eV and its dE/dP is −8.6 meV per GPa.", "The integral of the spin density's size, which is 0.22 μB per atom, changes by +0.06% when squeezed and by −0.09% when stretched, so d ln m/d ln V is −0.04.", "A slope of under 1 eV in the volume is within the method's error, so even its sign is unsure.", "The remaining notes are on the crystal's structure and ground state.", "The magnetic order is undecided, since the lowest states are too close to rank with confidence.", "The gap depends on the order: in r²SCAN and on the same k-points, another state, with a net moment of 1.0 μB per formula unit, has a gap that is 0.08 eV narrower.", "In its magnetic order, a distortion shifts atoms by up to 0.02 Å, which is averaged out in the structure that is given.", "Without a U, the gap in r²SCAN of a compound with moments on an open d shell can be several times too narrow."]}, "run_times": {"this_property": ["r²SCAN relaxation in a fixed cell, 7 runs (32 atoms, 90 k-points, spin-polarised): from 2.5 min (1 step) to 10 min (6 steps) on 16 vCPUs, summing to 36 min.", "r²SCAN single point with band energies, 3 runs (32 atoms, 90 k-points, bands at 38 k-points, spin-polarised): 83 s to 2.7 min each on 16 vCPUs (AMD EPYC), summing to 5.5 min.", "Together these used 11 vCPU-hours."]}}